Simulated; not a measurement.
{"formula": "Ca3SbP", "space_group": "P2_1/c", "property": "orbital make-up of the electronic states", "method": {"name": "r²SCAN+rVV10, with Löwdin's projections of the states", "program": "our DFT code", "known_error": "In our tests on 61 crystals, our DFT code and VASP agreed within 0.05 eV on a centre and 1 point on a share nine times in ten, but another choice of orbitals often changes a share by 10 to 60% of itself, and typically moves a centre by 0.1 eV, or by 0.3 for an early metal's d and 0.7 for a metal's p."}, "notes": ["Our DFT code projects the states on free atoms' orbitals, made orthogonal by Löwdin's method, and our own script averages over energy, so counts and shares are approximate.", "A shell's centre is the mean energy of the middle 80% of its filled states, over all its element's atoms, and its marks are the means around their 10% and 90% points. Its count includes its share of the bonds, so a formally empty shell has one too.", "Energies are from the valence-band top, and states are counted down to −17 eV. A shell may have gaps between its marks, so its centre is a mean and needn't be a level. Weight in a distant band can pull a mark far out, and the centre too.", "The shares of the highest filled and the lowest empty state are means over any states that are degenerate with them. Those within 0.3 eV can differ, since a flatter band nearby can outweigh that state.", "The rest of the states lies in shells that aren't named, such as most elements' outer s, or in no orbital, as between the atoms. Most metals' empty p shells aren't projected on, so their neighbours' counts and shares take in part of that weight.", "The empty d shell of Ca is projected on for the shares, and not for the counts.", "The d shell of Ca is wide enough to take in part of the neighbours' states, so its weight in the filled states can be too high.", "These states are calculated without spin–orbit coupling, which would split Sb 5p.", "The remaining notes are on the crystal's structure and ground state.", "The gap in r²SCAN+rVV10 is typically 20 to 30% too narrow, by our tests."], "caution": "The crystal's structure or ground state is in some doubt; see the notes after the results.", "values": {"filled_shells": {"Sb 5s": {"electrons_per_atom": 1.8, "centre_eV": -8.42, "lower_mark_eV": -8.6, "upper_mark_eV": -7.8}, "Sb 5p": {"electrons_per_atom": 4.9, "centre_eV": -1.55, "lower_mark_eV": -2.7, "upper_mark_eV": -0.7}, "P 3p": {"electrons_per_atom": 5.0, "centre_eV": -1.45, "lower_mark_eV": -2.7, "upper_mark_eV": -0.4}}, "shares_within_0.3_eV_of_the_valence_band_top_percent": {"P 3p": 57, "Ca 3d": 23, "Sb 5p": 16, "the rest": 4}, "shares_within_0.3_eV_of_the_conduction_band_bottom_percent": {"Ca 3d": 73, "Sb 5p": 2, "P 3p": 2, "Sb 5s": 1, "the rest": 23}, "shares_of_the_highest_filled_state_percent": {"P 3p": 50, "Sb 5p": 27, "Ca 3d": 20, "the rest": 3}, "shares_of_the_lowest_empty_state_percent": {"Ca 3d": 70, "Sb 5p": 3, "Sb 5s": 2, "P 3p": 1, "the rest": 24}}, "structure": {"cell": {"a": 8.396, "b": 9.374, "c": 7.645, "beta": 111.68}, "sites": [["Ca", "4e", 0.0029, 0.0875, 0.2971], ["Ca", "4e", 0.2786, 0.0965, 0.0703], ["Ca", "4e", 0.3544, 0.7051, 0.9712], ["Sb", "4e", 0.3516, 0.0776, 0.6953], ["P", "4e", 0.1098, 0.656, 0.6033]], "relaxed_in": "r²SCAN+rVV10", "starting_structure": "a calculated one from the Alexandria database"}, "ground_state": {"method": "r²SCAN+rVV10", "program": "our DFT code", "energy_above_hull_meV_per_atom": 29, "magnetic_order": "none"}, "notes_on_the_results": {"notes": ["The remaining notes are on the crystal's structure and ground state.", "The crystal lies 29 meV per atom above another structure of this formula, one from Alexandria in space group Pnma."]}, "run_times": {"this_property": ["Our DFT code, r²SCAN+rVV10 single point with density of states, 2 runs (20 atoms, 48 k-points, 336-point k-mesh for the density of states): 38 to 69 s each on 16 vCPUs.", "Of these, the runs added for the analysis of the shells (methods run: r²SCAN+rVV10) used 10 vCPU-minutes.", "Of these, the runs added for the analysis of the band edges (methods run: r²SCAN+rVV10) used 18 vCPU-minutes.", "A calculation may also rest on runs that weren't added for it."]}}